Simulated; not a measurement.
{"material": "amorphous SiO₂/largely crystalline HfO₂ with an oxide layer of 75% Ce and 25% Ac", "family": "dipole layers between amorphous silica and largely crystalline hafnia", "design": {"dopant": "Ac", "codopant": "Ce", "share": 75}, "added_cations_1e14_per_cm2": {"Ac": 1.81, "Ce": 5.44}, "method": "Learned potentials made this structure. NEP89 quenched the two films, and PET-MAD relaxed them, and then, with every mass set to 25 u, melted the middle of the stack at 5000 K, held it at 3200 K for 4.5 ps, cooled it to 1400 K in 9 ps and then to 100 K, and relaxed it. r²SCAN at 500 eV (PAW, Γ point, dipole correction) then relaxed it for up to 12 steps, towards 0.12 eV/Å. Atoms tagged 0 stayed where the potentials put them, and those tagged 2 moved as one body. The undoped stacks' and crystalline oxides' values were calculated beforehand in the DFT code, with the same PAW files. A threshold shift is the vacuum step of a blank, which is the same stack with a layer of HfO₂, less this stack's.", "check_against_measurements": "This method missed its check: for six elements, differences between mean shifts were 0.32 V off, where 0.25 was allowed and predicting no change gives 0.44. That supports a large change's direction, and not its size. The other quantities are unchecked. No measured shift was compared for Ac. No measured shift was compared for Ce.", "limits": "There is no silicon channel, gate metal or fixed charge, and the layer was put at the interface by hand. The potentials have no explicit long-range electrostatics. PET-MAD's energies favour large dipoles more than r²SCAN's do, so it probably exaggerates differences between layers. The slab's free faces can set its gap. The melt's height is fixed by an assumed volume for each oxide, which the added thickness mostly repeats.", "note": "This is one small glass. Its step scatters from glass to glass by 0.6 to 1.2 V, depending on the layer, so only the mean of many is a prediction. A state's shares are as the DFT code divides it among the atoms, and another division would give other shares.", "zero_of_the_shifts": "The blank only adds HfO₂ to HfO₂, which should shift nothing, yet its vacuum step lies 0.26 ± 0.05 V from that of the stack with no layer, for an unknown cause. So the zero of these shifts is unsure by about that much, and those from the blank were mostly more negative than the measured ones.", "threshold_shift_of_all_cells_V": {"mean": -0.595, "standard_error": 0.069, "cells": 121, "mean_from_the_stack_with_no_layer": -0.328}, "r2SCAN": {"vacuum_step_hafnia_less_silica_eV": -1.442, "slab_gap_eV": 1.185, "highest_filled_state_shares": {"O": 0.93, "Si": 0.03, "Hf": 0.0, "Ce": 0.01, "Ac": 0.03}, "lowest_empty_state_shares": {"O": 0.03, "Si": 0.0, "Hf": 0.0, "Ce": 0.97, "Ac": 0.0}, "threshold_shift_V": 0.435, "largest_force_left_eV_per_angstrom": 0.061, "dopants": {"Ac": {"effective_coordination_number": 5.74, "oxygen_bond_angstrom": 2.58, "share_of_its_oxygens_on_Si": 0.45, "share_of_its_oxygens_on_Hf": 0.27}, "Ce": {"effective_coordination_number": 4.4, "oxygen_bond_angstrom": 2.191, "share_of_its_oxygens_on_Si": 0.42, "share_of_its_oxygens_on_Hf": 0.5}}, "Si_O_Si_bridges": 40, "oxygens_on_one_Si": 16, "O_O_bonds": 0}, "structure_from_the_learned_potentials": {"cell_angstrom": [10.5, 10.5, 30.0], "elements": "O Si O Si O O O O O O Si O Si O O O O Si O Si O O O Si O O Si O O O O Si Si Si O O Si O Si O O O O O O O Si Si Si O Si O Si Si O Si O O O O Si O Si Si O O O O O O Si O O Hf O O Hf Hf Hf Hf O Hf O O Hf O Hf Hf Hf Hf O Hf O O O Hf O O Hf Hf O O O O O O O O O O O Hf Hf O O O O O Hf O Hf Hf O Hf Hf O O O Hf O O O O O O O Hf O O O O O O O O O Ce O O O O Ac Ce O O O O Ce Ce Ce O Ce O Ac O O O", "tags": "01110011101001001010010001100110000011100011000111010000011110111111101121121222211212222111122112211222212212121121222121121112222112111112121111111111111111111111111", "positions_angstrom": [[3.092, 1.121, 7.811], [9.539, 9.869, 10.671], [5.325, 6.226, 9.97], [6.379, 7.261, 10.611], [2.183, 6.984, 6.02], [3.866, 6.94, 8.06], [1.741, 2.113, 9.915], [9.73, 8.554, 9.675], [10.435, 10.068, 18.711], [9.058, 6.115, 8.729], [1.972, 9.961, 11.274], [5.565, 9.463, 7.653], [1.804, 0.98, 8.776], [0.367, 6.448, 10.815], [3.583, 2.873, 5.997], [0.832, 9.074, 6.658], [7.688, 2.548, 10.986], [8.568, 6.41, 7.219], [2.101, 10.118, 9.663], [7.041, 9.083, 8.214], [3.903, 4.361, 8.294], [7.613, 6.362, 11.153], [1.005, 6.893, 8.331], [4.42, 4.039, 6.78], [9.868, 6.897, 6.329], [6.022, 8.172, 11.97], [4.515, 1.534, 15.521], [9.535, 0.22, 5.65], [8.294, 2.97, 8.28], [7.797, 3.259, 18.862], [2.851, 0.47, 12.199], [8.001, 0.454, 6.183], [0.483, 0.132, 6.385], [3.167, 1.306, 6.206], [6.786, 10.088, 5.445], [8.024, 4.979, 6.596], [1.676, 5.671, 11.389], [8.297, 6.692, 16.18], [7.399, 8.782, 12.757], [7.524, 7.674, 7.461], [7.779, 2.079, 6.004], [0.487, 0.898, 7.832], [6.828, 8.557, 9.711], [9.748, 9.332, 16.278], [7.997, 10.326, 7.712], [5.934, 3.531, 6.986], [3.774, 6.914, 6.416], [8.709, 2.387, 9.768], [0.725, 2.856, 10.964], [8.354, 9.607, 11.756], [7.532, 3.424, 6.928], [6.871, 5.246, 13.582], [3.947, 5.738, 9.167], [5.308, 9.598, 6.056], [4.627, 8.132, 5.704], [0.841, 7.464, 6.808], [4.285, 0.281, 5.638], [5.652, 1.335, 16.65], [10.02, 3.336, 9.991], [0.386, 9.929, 11.586], [9.219, 10.154, 17.537], [4.343, 5.45, 5.952], [10.264, 7.0, 9.427], [8.041, 5.967, 12.695], [8.171, 7.497, 13.407], [5.21, 6.556, 18.873], [1.512, 4.107, 11.599], [2.846, 5.823, 10.298], [9.22, 0.762, 9.895], [1.712, 0.873, 5.573], [2.379, 7.807, 13.277], [5.14, 1.555, 14.021], [3.707, 3.082, 22.548], [6.448, 8.204, 19.087], [2.588, 1.384, 20.878], [8.907, 8.329, 24.503], [1.337, 8.294, 19.165], [10.204, 3.078, 24.131], [2.293, 8.33, 23.03], [4.956, 3.078, 24.132], [6.428, 10.078, 22.741], [1.359, 1.335, 19.192], [3.719, 8.201, 14.143], [8.956, 6.577, 22.545], [9.138, 10.057, 20.478], [8.907, 1.331, 24.503], [10.204, 6.577, 24.131], [10.205, 10.077, 24.132], [7.541, 1.328, 23.027], [1.274, 4.893, 19.176], [0.052, 6.611, 18.696], [3.958, 3.091, 20.444], [2.553, 8.296, 20.874], [8.956, 10.077, 22.546], [3.658, 8.331, 24.506], [6.491, 4.869, 19.158], [1.119, 8.334, 14.164], [3.658, 4.835, 24.507], [2.292, 4.831, 23.031], [3.945, 6.577, 20.486], [2.611, 3.149, 18.892], [0.848, 4.828, 24.553], [3.658, 1.331, 24.505], [8.908, 4.83, 24.504], [1.179, 6.58, 22.742], [1.74, 8.392, 17.029], [8.958, 3.078, 22.544], [6.101, 8.327, 24.551], [10.331, 8.334, 20.589], [6.429, 3.078, 22.742], [0.076, 3.096, 18.867], [4.955, 10.077, 24.132], [3.795, 4.338, 17.128], [2.531, 10.078, 19.028], [6.1, 1.328, 24.554], [5.28, 9.904, 18.749], [1.178, 3.078, 22.744], [1.179, 10.08, 22.743], [7.542, 4.828, 23.027], [7.851, 1.248, 20.755], [2.291, 1.33, 23.031], [9.167, 6.58, 20.387], [7.772, 8.388, 20.844], [7.541, 8.329, 23.028], [4.019, 10.092, 20.418], [2.538, 4.843, 20.87], [3.556, 0.155, 15.42], [3.707, 10.08, 22.547], [4.955, 6.578, 24.131], [6.428, 6.578, 22.74], [3.707, 6.581, 22.547], [1.228, 1.254, 17.092], [5.924, 8.119, 16.89], [0.85, 8.329, 24.555], [7.756, 6.545, 18.954], [5.081, 1.37, 20.408], [9.124, 3.064, 20.41], [5.105, 4.819, 20.706], [5.053, 3.341, 18.667], [0.85, 1.328, 24.555], [8.735, 1.171, 17.292], [6.1, 4.827, 24.553], [5.986, 4.771, 17.008], [5.097, 8.315, 20.671], [2.103, 6.264, 12.857], [8.022, 9.633, 18.586], [6.494, 1.379, 18.558], [9.314, 5.034, 12.761], [9.552, 4.286, 15.468], [2.608, 8.534, 11.808], [10.361, 1.277, 20.584], [8.619, 2.778, 13.143], [1.074, 10.414, 15.29], [3.695, 2.901, 15.848], [10.281, 4.859, 20.591], [6.7, 9.789, 13.779], [2.598, 6.593, 18.944], [10.278, 2.881, 16.595], [3.878, 8.261, 16.677], [4.614, 10.152, 13.204], [3.931, 6.143, 16.191], [6.51, 6.218, 15.579], [0.085, 2.072, 12.191], [0.065, 6.67, 15.904], [7.796, 4.813, 20.892], [1.604, 4.722, 17.098], [10.322, 1.43, 14.838]]}, "structure_after_r2SCAN": {"cell_angstrom": [10.5, 10.5, 30.0], "elements": "O Si O Si O O O O O O Si O Si O O O O Si O Si O O O Si O O Si O O O O Si Si Si O O Si O Si O O O O O O O Si Si Si O Si O Si Si O Si O O O O Si O Si Si O O O O O O Si O O Hf O O Hf Hf Hf Hf O Hf O O Hf O Hf Hf Hf Hf O Hf O O O Hf O O Hf Hf O O O O O O O O O O O Hf Hf O O O O O Hf O Hf Hf O Hf Hf O O O Hf O O O O O O O Hf O O O O O O O O O Ce O O O O Ac Ce O O O O Ce Ce Ce O Ce O Ac O O O", "tags": "01110011101001001010010001100110000011100011000111010000011110111111101121121222211212222111122112211222212212121121222121121112222112111112121111111111111111111111111", "positions_angstrom": [[3.092, 1.121, 7.811], [9.478, 9.856, 10.667], [5.331, 6.218, 9.97], [6.342, 7.293, 10.617], [2.183, 6.984, 6.02], [3.866, 6.94, 8.06], [1.645, 2.089, 9.919], [9.71, 8.544, 9.681], [9.519, 9.789, 18.662], [9.058, 6.115, 8.729], [1.897, 9.946, 11.217], [5.565, 9.463, 7.653], [1.804, 0.98, 8.776], [0.334, 6.405, 10.801], [3.583, 2.873, 5.997], [0.832, 9.074, 6.658], [7.488, 2.467, 10.877], [8.568, 6.41, 7.219], [2.029, 10.062, 9.606], [7.041, 9.083, 8.214], [3.903, 4.361, 8.294], [7.601, 6.478, 11.245], [1.005, 6.893, 8.331], [4.42, 4.039, 6.78], [9.868, 6.897, 6.329], [5.872, 8.241, 11.921], [3.549, 1.33, 15.549], [9.535, 0.22, 5.65], [8.294, 2.97, 8.28], [6.85, 2.978, 18.822], [2.872, 0.508, 11.95], [8.001, 0.454, 6.183], [0.483, 0.132, 6.385], [3.167, 1.306, 6.206], [6.786, 10.088, 5.445], [8.024, 4.979, 6.596], [1.65, 5.627, 11.351], [7.572, 6.434, 16.114], [7.195, 8.938, 12.725], [7.524, 7.674, 7.461], [7.779, 2.079, 6.004], [0.487, 0.898, 7.832], [6.83, 8.562, 9.708], [8.9, 9.136, 16.198], [7.997, 10.326, 7.712], [5.934, 3.531, 6.986], [3.774, 6.914, 6.416], [8.611, 2.335, 9.761], [0.67, 2.791, 11.031], [8.296, 9.596, 11.755], [7.532, 3.424, 6.928], [6.603, 5.346, 13.476], [3.947, 5.738, 9.167], [5.308, 9.598, 6.056], [4.627, 8.132, 5.704], [0.841, 7.464, 6.808], [4.285, 0.281, 5.638], [4.592, 1.014, 16.736], [9.872, 3.3, 10.186], [0.326, 9.941, 11.583], [8.311, 9.876, 17.488], [4.343, 5.45, 5.952], [10.256, 7.0, 9.42], [7.844, 6.178, 12.849], [7.869, 7.702, 13.543], [4.264, 6.289, 18.823], [1.477, 4.073, 11.565], [2.837, 5.824, 10.29], [9.182, 0.742, 9.885], [1.712, 0.873, 5.573], [2.212, 7.711, 13.327], [4.409, 1.427, 14.174], [2.743, 2.798, 22.5], [5.524, 7.912, 19.067], [1.64, 1.124, 20.84], [7.944, 8.044, 24.454], [0.402, 7.992, 19.106], [9.24, 2.793, 24.083], [1.329, 8.046, 22.982], [3.992, 2.794, 24.084], [5.464, 9.794, 22.692], [0.422, 1.048, 19.176], [3.561, 8.022, 14.207], [7.993, 6.293, 22.497], [8.21, 9.759, 20.432], [7.943, 1.046, 24.454], [9.24, 6.293, 24.082], [9.242, 9.793, 24.083], [6.578, 1.044, 22.979], [0.311, 4.611, 19.141], [-0.872, 6.33, 18.709], [3.005, 2.83, 20.392], [1.6, 7.999, 20.818], [7.992, 9.792, 22.497], [2.695, 8.046, 24.458], [5.549, 4.597, 19.11], [0.935, 8.168, 14.214], [2.694, 4.55, 24.458], [1.328, 4.547, 22.983], [2.998, 6.294, 20.443], [1.671, 2.887, 18.834], [-0.115, 4.544, 24.505], [2.694, 1.047, 24.457], [7.944, 4.545, 24.455], [0.215, 6.296, 22.694], [0.89, 8.15, 17.006], [7.994, 2.794, 22.496], [5.137, 8.043, 24.502], [9.39, 8.068, 20.549], [5.466, 2.793, 22.694], [-0.866, 2.794, 18.86], [3.992, 9.793, 24.084], [2.866, 4.134, 17.116], [1.599, 9.804, 19.01], [5.136, 1.043, 24.505], [4.359, 9.596, 18.736], [0.215, 2.794, 22.695], [0.215, 9.796, 22.694], [6.579, 4.544, 22.979], [6.888, 0.958, 20.686], [1.327, 1.045, 22.983], [8.23, 6.301, 20.338], [6.825, 8.101, 20.797], [6.578, 8.044, 22.979], [3.079, 9.8, 20.381], [1.579, 4.552, 20.827], [2.61, -0.015, 15.306], [2.743, 9.795, 22.499], [3.991, 6.293, 24.083], [5.464, 6.293, 22.692], [2.744, 6.297, 22.498], [0.338, 0.969, 17.073], [5.086, 7.818, 16.851], [-0.114, 8.044, 24.506], [6.823, 6.254, 18.9], [4.124, 1.097, 20.349], [8.173, 2.782, 20.37], [4.162, 4.547, 20.67], [4.12, 3.102, 18.617], [-0.114, 1.043, 24.507], [7.807, 0.895, 17.296], [5.136, 4.543, 24.505], [5.044, 4.561, 16.916], [4.152, 8.022, 20.651], [2.051, 6.193, 12.824], [7.116, 9.32, 18.52], [5.568, 1.088, 18.575], [9.22, 5.44, 13.188], [8.64, 3.956, 15.396], [2.483, 8.572, 11.934], [9.412, 0.974, 20.56], [8.5, 2.924, 12.994], [0.244, 10.153, 15.304], [2.742, 2.706, 15.83], [9.324, 4.566, 20.562], [6.454, 10.052, 13.6], [1.67, 6.278, 18.89], [9.334, 2.572, 16.593], [3.028, 8.002, 16.612], [4.309, 10.085, 13.219], [2.886, 5.929, 16.146], [5.801, 5.982, 15.518], [0.096, 2.044, 12.309], [-0.612, 6.277, 15.633], [6.84, 4.531, 20.842], [0.606, 4.43, 17.047], [9.527, 1.242, 14.785]]}, "run_times": ["melt and quench of 2 cells with the learned potential PET-MAD, 64 runs (167 atoms): 2,176 to 5,663 s each on 4 vCPUs (AMD EPYC, Intel Xeon).", "r²SCAN relaxation, 126 runs (167 atoms): 623 to 8,731 s each on 16 vCPUs (AMD EPYC, Intel Xeon).", "HSE06 single point, 4 runs (167 atoms): 1,169 to 1,828 s each on 16 vCPUs (AMD EPYC, Intel Xeon).", "r²SCAN relaxation, with no result as it passed its time limit: 21,604 s on 16 vCPUs (Intel Xeon)."]}